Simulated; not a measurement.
{"formula": "Sr3Mn2O8", "space_group": "R-3m", "property": "band gap", "method": {"name": "HSE06, without phonons or spin–orbit coupling", "program": "dft", "known_error": "In our tests on 44 magnetic insulators of 3d metals, HSE06 missed the measured gap, mostly an edge of absorption, by 0.7 eV on average, and was usually too wide."}, "notes": ["Whether the gap is direct is judged in the zone of the magnetic cell, which is twice as large as the crystal's primitive cell and folds its bands.", "Excitations within a partly filled d shell can absorb light far below this gap.", "The remaining notes are on the crystal's structure and ground state.", "r²SCAN+U can choose the wrong magnetic order, or give one to a crystal that really has none."], "structure": {"cell": {"a": 5.523, "c": 20.246}, "sites": [["Sr", "3a", 0, 0, 0], ["Sr", "6c", 0, 0, 0.2044], ["Mn", "6c", 0, 0, 0.4062], ["O", "6c", 0, 0, 0.3238], ["O", "18h", 0.1661, 0.8339, 0.5651]], "relaxed_in": "r²SCAN+U (U = 1.7 eV on Mn)", "starting_structure": "a guess, made by putting other elements into another crystal's structure, and relaxing or resizing it with learned potentials"}, "values": {"band_gap_eV": 3.63, "gap_type": "direct", "least_direct_gap_eV": 3.63, "sizes_of_the_largest_moments_within_atomic_spheres_μB": {"Mn": 1.54}}, "ground_state": {"method": "r²SCAN+U", "program": "dft", "energy_above_hull_meV_per_atom": 30, "band_gap_eV": 2.23, "magnetic_order": "antiferromagnetic"}, "run_times": {"this_property": ["HSE06 single point with band energies (26 atoms, 30 k-points, bands at 9 k-points, spin-polarised): 1.8 min on 16 vCPUs (AMD EPYC)."]}}